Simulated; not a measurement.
{"series": "Core levels of the products of the adsorption of the hydrogen halides on Si(100)-(2×1), with one NH₂ and one H on each dimer, and every NH₂ on the same side of the row", "what_changes": "the halogen", "about": "These values are gathered from the members' own records, and the series may have further members that aren't given here. A pair of members is compared in the methods that have both. The methods disagree on it if two put it in opposite orders, each by more than any stated margin, and it's otherwise too close to tell if one is within that margin. Signs are counted likewise. A percentage is null where the mean size is within the margin. Agreement between methods doesn't show that they're right.", "quantities": [{"quantity": "shift of the named atom's line from the free molecule's, in eV", "methods_and_checks": ["Plane-wave PAW DFT in VASP 6.6.1, as the difference of total energies with and without a core hole, corrected on a surface for the hole's periodic images. Each functional takes the same structure, which r²SCAN+rVV10 in our DFT code relaxed, mostly from a learned potential's proposal. Each element's binding energies are tied to one measured line, so the functionals' agreement on their size shows little, and it's their changes between members that test them. The runs have a frozen core, and on our test molecules r²SCAN's 2p shifts of Al, Si, P and S were on average 6 to 7% larger than all-electron PySCF's, by up to 0.6 eV, and some metals' were off by as large a share or more. A small shift whose initial- and final-state parts nearly cancel can be off by a larger one. A member with unlike atoms of an element gives the sort that its note names. Unless the quantity names an element, that atom can be of another element from one member to the next, as the one that binds comes first. Outside metals each face has its own zero, its vacuum level, so a change of binding energy between faces includes that of their potentials, and spectra wouldn't show it as it stands. Members can differ in their site and coverage, and their own records have the known errors."], "members": [{"member": "HCl", "note": "2p3/2 of Cl (which has no bond to the surface); counted from free HCl's Cl bonded to H", "r²SCAN": -6.2, "HSE06": -6.25, "PBEsol": -6.09}, {"member": "HBr", "note": "3d5/2 of Br (which has no bond to the surface); counted from free HBr's Br bonded to H; its sort is unchecked against measurements", "r²SCAN": -5.91, "HSE06": -5.94, "PBEsol": -5.77}], "agreement": {"margin": 0.1, "all methods": {"on_each_member's_sign": {"agree": 2, "disagree": 0}, "on_each_pair's_order": {"agree": 1, "disagree": 0}}, "HSE06 against r²SCAN": {"on_each_member's_sign": {"agree": 2, "disagree": 0}, "on_each_pair's_order": {"agree": 1, "disagree": 0}, "mean_difference": -0.04, "mean_absolute_difference_as_percent_of_the_mean_size": 0.7, "mean_absolute_difference_in_changes_between_members_as_percent_of_their_mean_size": 6.9}, "PBEsol against r²SCAN": {"on_each_member's_sign": {"agree": 2, "disagree": 0}, "on_each_pair's_order": {"agree": 1, "disagree": 0}, "mean_difference": 0.125, "mean_absolute_difference_as_percent_of_the_mean_size": 2.1, "mean_absolute_difference_in_changes_between_members_as_percent_of_their_mean_size": 10.3}}}]}